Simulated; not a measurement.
{"title": "The resistivity that dilute Ge adds to TiSi2", "method": "Plane-wave PAW DFT in our DFT code, at 570 eV with a Fermi–Dirac smearing of 0.1 eV. In a small cell of 96 sites, r²SCAN relaxed each defect from one or more shaken starts with no symmetry, and the lowest end was searched for lower electronic and magnetic states in each functional but LAK, which is run without spin, and only where r²SCAN finds no moment. A moment that gains under 0.01 eV is dropped. That form, and up to two within 0.2 eV of it, were then relaxed with their symmetry held in a large cell of 192 sites at the crystal's own lattice, which chose between them. The resistivity is that of a lone defect in the infinite metal, to all orders in the large cell's self-consistent potential (on 3×3×3 k-points), and is averaged over its equivalent sites and orientations. One at.% is one defect for each 100 of the crystal's atoms. PBEsol, RPBE and LAK take the same structure, scaled to their own volume of the crystal. It's the cold, dilute limit, with no phonons, clusters or Kondo effect, and with no spin–orbit coupling unless that is named.", "our tests": "In our r²SCAN tests on about ten symmetric defects in six good metals, a denser mesh or a smearing of 0.04 eV changed the resistivity by at most 2%, and a cell of half the size by at most 4% (or 5% for one very weak scatterer). On 28 impurities' places, about twice as many fresh starts of the same kinds found nothing lower by more than about 0.01 eV, but other kinds of start often did. The functionals' spread is no bound on the error. Where H, B, C, N, O, F, P, S, Cl or Ar stands for a host atom, it was also searched from farther off that site. That found a lower form or pair at about one site in five, as their records say. Other guests had that search only in a few roomy hosts. About 600 of the searched sites also had a wider search in VASP, which led to a still lower form or pair at about 4% of them, so some of the rest probably have one too.", "lab check": "This method passed its lab check on elemental metals. The main method differed from the measured residual resistivities of 67 solutes and vacancies, in 12 elemental metals, by 30% on average, where our limit for passing is 35%. The 6 vacancies were off by a factor of 1.6 on average (5 too high), and the 12 solutes in cobalt by a factor of 1.6 on average (11 too low). The worst was a magnetic solute, too low by a factor of 4.9 in r²SCAN, but within a quarter in three other functionals. The main method differed from 6 less certain values, among them Ru's only two, by a factor of 2.3 on average. We found no measurement for Rh, Ir or a compound.", "host": {"formula": "TiSi2", "structure": "C54", "space group": "Fddd (70)", "a, b and c in r²SCAN, Å": [4.779, 8.229, 8.523]}, "defects": [{"defect": "Ge on the Ti site", "the added resistivity in the dilute limit, in µΩ·cm per at.%, as a mean over directions": {"r²SCAN": 32.6, "PBEsol": 33.4, "RPBE": 34.5, "LAK": 31.2}, "the methods' range, as % of their mean": 10, "that resistivity along each axis, in r²SCAN": {"a": 34.1, "b": 34.1, "c": 29.7}, "that resistivity from the small cell, in r²SCAN": {"relaxed": 32.0, "with the host's atoms left on their sites": 23.1}, "the relaxed defect, in r²SCAN": {"nearest atoms' distances from it, Å (and those of their sites in the perfect crystal)": ["4 Si at 2.64 (2.55)", "4 Si at 2.90 (2.74)", "2 Si at 2.97 (2.78)", "4 Ti at 3.19 (3.19)"], "largest move of a host atom, Å": 0.19, "swelling of the crystal at a fixed number of sites, Å³, from the stress": 6.1, "Bader charge, e": -0.1, "host atoms' median Bader charges, e": {"Ti": 1.25, "Si": -0.62}}, "search": {"starts": 1}}, {"defect": "Ge on the Si site", "the added resistivity in the dilute limit, in µΩ·cm per at.%, as a mean over directions": {"r²SCAN": 0.288, "PBEsol": 0.281, "RPBE": 0.278, "LAK": 0.261}, "the methods' range, as % of their mean": 10, "that resistivity along each axis, in r²SCAN": {"a": 0.271, "b": 0.265, "c": 0.328}, "that resistivity from the small cell, in r²SCAN": {"relaxed": 0.284, "with the host's atoms left on their sites": 0.081}, "the relaxed defect, in r²SCAN": {"nearest atoms' distances from it, Å (and those of their sites in the perfect crystal)": ["2 Ti at 2.56 (2.54)", "2 Si at 2.57 (2.52)", "1 Si at 2.72 (2.69)", "2 Ti at 2.76 (2.74)", "1 Ti at 2.78 (2.77)", "2 Si at 2.82 (2.78)", "2 Si at 3.19 (3.19)"], "largest move of a host atom, Å": 0.05, "swelling of the crystal at a fixed number of sites, Å³, from the stress": 2.7, "Bader charge, e": -0.66, "host atoms' median Bader charges, e": {"Ti": 1.25, "Si": -0.63}}, "search": {"starts": 1}}], "where it sits": {"about": "Each place's energy over the lowest one's, in eV, with any host atom that it replaces returned to the crystal. Vibrations are left out, and this doesn't say how much dissolves. The energies depend on the host's chemical potentials, and are given at the two outer bounds, where one of its own point defects costs nothing. A compound that forms a second phase first can stop an eV or more short of either. A functional is left out if those defects lack it, or if in it they would form by themselves. A place that is lowest at both bounds is lowest at any composition, and otherwise these don't settle it.", "at the bound that is rich in Ti": {"on the Ti site": {"r²SCAN": 5.47, "PBEsol": 5.26, "RPBE": 4.91}, "on the Si site": {"r²SCAN": 0.0, "PBEsol": 0.0, "RPBE": 0.0}}, "at the bound that is rich in Si": {"on the Ti site": {"r²SCAN": 0.0, "PBEsol": 0.0, "RPBE": 0.0}, "on the Si site": {"r²SCAN": 0.02, "PBEsol": 0.03, "RPBE": 0.14}}, "halfway between those": {"on the Ti site": {"r²SCAN": 2.73, "PBEsol": 2.61, "RPBE": 2.38}, "on the Si site": {"r²SCAN": 0.0, "PBEsol": 0.0, "RPBE": 0.0}}}, "series": ["The resistivity of Ge in place of an atom in conductors for wiring", "The resistivity of foreign atoms on the Ti site of TiSi2", "The resistivity of foreign atoms on the Si site of TiSi2"], "structures, in r²SCAN": {"crystal": {"primitive vectors, Å": [[2.3894, 4.1146, 0.0], [-2.3894, 4.1146, 0.0], [2.3894, 0.0, 4.2614]], "atoms, Å": ["Ti 1.1947 6.172 2.1307", "Ti 0 4.1146 0", "Si 1.1947 0.7206 2.1307", "Si 1.1947 3.394 2.1307", "Si 0 1.3367 0", "Si 0 6.8926 0"], "supercell, in primitive vectors": [[2, 0, 2], [-4, 2, 2], [2, -4, -2]]}, "Ge on the Ti site": {"place in the crystal, Å": [1.195, 6.172, 2.131], "nearest atoms, from there": ["Ge 0 0 0", "Si 1.208 -0.776 -2.213", "Si -1.208 0.776 -2.213", "Si 1.208 0.776 2.213", "Si -1.208 -0.776 2.213", "Si 2.518 -1.442 0.048", "Si 2.518 1.442 -0.048", "Si -2.518 -1.442 -0.048", "Si -2.518 1.442 0.048", "Si 0 2.965 0", "Si 0 -2.965 0", "Ti 1.178 2.059 -2.133", "Ti -1.178 -2.059 -2.133", "Ti 1.178 -2.059 2.133", "Ti -1.178 2.059 2.133", "Si -1.205 3.378 -2.135", "Si 1.205 3.378 2.135", "Si -1.205 -3.378 2.135", "Si 1.205 -3.378 -2.135", "Si -3.595 -0.707 -2.16", "Si -3.595 0.707 2.16", "Si 3.595 0.707 -2.16", "Si 3.595 -0.707 2.16", "Si -0.006 -1.318 -4.296", "Si 0.006 1.318 -4.296", "Si 0.006 -1.318 4.296", "Si -0.006 1.318 4.296"]}, "Ge on the Si site": {"place in the crystal, Å": [1.195, 0.721, 2.131], "nearest atoms, from there": ["Ge 0 -0.012 0", "Ti -1.203 -0.725 2.145", "Ti 1.203 -0.725 -2.145", "Si -1.227 0.631 -2.165", "Si 1.227 0.631 2.165", "Si 0 2.713 0", "Ti 2.4 1.344 0.004", "Ti -2.4 1.344 -0.004", "Ti 0 -2.796 0", "Si 2.415 -1.462 -0.007", "Si -2.415 -1.462 0.007", "Si -1.196 -2.057 -2.129", "Si 1.196 -2.057 2.129", "Si -1.195 2.061 2.13", "Si 1.195 2.061 -2.13", "Ti -1.197 3.396 -2.131", "Ti 1.197 3.396 2.131", "Si -3.585 0.615 2.13", "Si 3.585 0.615 -2.13", "Ti 3.587 -0.72 2.132", "Ti -3.587 -0.72 -2.132", "Si -1.196 -3.501 2.132", "Si 1.196 -3.501 -2.132", "Ti -0.002 1.337 4.264", "Ti 0.002 1.337 -4.264", "Si 0.002 -1.441 4.264", "Si -0.002 -1.441 -4.264"]}}, "run_times": ["r²SCAN relaxation of the perfect crystal in our DFT code (6 atoms): 26 s on 8 vCPUs (AMD EPYC).", "r²SCAN relaxations from several starts, without symmetry, in our DFT code, 2 runs (96 atoms): 426 to 674 s each on 16 vCPUs (AMD EPYC).", "r²SCAN search for lower electronic states in our DFT code, 2 runs (96 atoms): 287 to 462 s each on 16 vCPUs (AMD EPYC).", "PBEsol stresses of the perfect crystal, for its volume, in our DFT code (6 atoms): 46 s on 8 vCPUs (AMD EPYC).", "PBEsol search for lower electronic states in our DFT code, 2 runs (96 atoms): 170 to 197 s each on 16 vCPUs (AMD EPYC).", "RPBE stresses of the perfect crystal, for its volume, in our DFT code (6 atoms): 32 s on 8 vCPUs (AMD EPYC).", "RPBE search for lower electronic states in our DFT code, 2 runs (96 atoms): 166 to 313 s each on 16 vCPUs (AMD EPYC).", "r²SCAN relaxation in our DFT code, 2 runs (192 atoms): 288 to 404 s each on 16 vCPUs (AMD EPYC, Intel Xeon).", "r²SCAN residual resistivity in our DFT code, 6 runs (96 to 192 atoms): 107 to 543 s each on 16 vCPUs (AMD EPYC, Intel Xeon).", "PBEsol residual resistivity in our DFT code, 2 runs (192 atoms): 211 to 298 s each on 16 vCPUs (AMD EPYC).", "RPBE residual resistivity in our DFT code, 2 runs (192 atoms): 248 to 265 s each on 16 vCPUs (AMD EPYC).", "LAK stresses of the perfect crystal, for its volume, in our DFT code (6 atoms): 49 s on 8 vCPUs (AMD EPYC).", "LAK residual resistivity in our DFT code, 2 runs (192 atoms): 213 to 388 s each on 16 vCPUs (AMD EPYC).", "r²SCAN single point on the perfect supercell in our DFT code, 2 runs (96 to 192 atoms): 23 to 41 s each on 16 vCPUs (AMD EPYC).", "PBEsol single point on the perfect supercell in our DFT code (192 atoms): 27 s on 16 vCPUs (AMD EPYC).", "RPBE single point on the perfect supercell in our DFT code (192 atoms): 26 s on 16 vCPUs (AMD EPYC).", "r²SCAN stresses of the perfect crystal, for its volume, in our DFT code (6 atoms): 47 s on 8 vCPUs (AMD EPYC)."]}